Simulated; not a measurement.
{"formula": "Ba3Yb2O5Cl2", "space_group": "I4/mmm", "property": "lattice thermal conductivity", "of": {"temperature_K": 300}, "method": {"name": "the phonons' Boltzmann equation by relaxation times, with three-phonon and isotope scattering but none by spins, and wave-like tunnelling between branches, on forces from r²SCAN", "program": "The DFT code and phono3py 4.13, with our own scripts for the force constants", "known_error": "In our tests near 300 K, some in PBEsol, crystals that were too anharmonic for this method or had imaginary modes came out at 0.3 to 4 times the measured value."}, "notes": ["The crystal is taken as perfectly ordered, and any mixing of its elements on one kind of site, as in a solid solution, would usually lower the conductivity, and greatly if their masses differ widely.", "An element's sites are numbered in the order in which the structure lists them.", "Wavevectors q are in the reciprocal axes of the conventional cell.", "The values leave out spin–orbit coupling.", "The remaining notes are on the crystal's structure and ground state.", "r²SCAN binds trivalent Yb too weakly, by about 0.6 eV for each Yb atom beyond its usual error, and divalent YbCl₂ by 0.4, in our tests against measurement. It also puts Yb's filled 4f levels too high, which narrows the gap of a compound of divalent Yb or closes it.", "Beside the open 4f shell of trivalent Ce, Eu or Yb, the gap in r²SCAN usually opens at the 4f levels, and was 4 to 8 times too narrow in our tests on five oxides.", "With spin–orbit coupling a gap in r²SCAN is usually too narrow, so it needn't be nearer the real one than the gap without.", "r²SCAN can choose the wrong magnetic order, or give one to a crystal that really has none."], "caution": "Some of these results are doubtful; see the notes after them.", "values": {"conductivity_W_per_m_K": null}, "structure": {"cell": {"a": 4.361, "c": 24.844}, "sites": [["Ba", "2a", 0, 0, 0], ["Ba", "4e", 0, 0, 0.1611], ["Yb", "4e", 0, 0, 0.4158], ["O", "2b", 0, 0, 0.5], ["O", "8g", 0, 0.5, 0.0949], ["Cl", "4e", 0, 0, 0.2954]], "relaxed_in": "r²SCAN", "starting_structure": "a calculated one from the Open Quantum Materials Database"}, "ground_state": {"method": "r²SCAN", "program": "dft", "energy_above_hull_meV_per_atom": 0, "magnetic_order": "antiferromagnetic", "kind_of_order_is_decided_in_this_method": false}, "notes_on_the_results": {"notes": ["The conductivity isn't settled, since the fitted force constants give imaginary phonons, among them one of 59i cm⁻¹ at q = (1/2, 1/2, 0) (in the Brillouin zone of I4/mmm), with 77% of its kinetic energy on O (54% on O1 and 23% on O2) and 18% on Ba (18% on Ba1), so the crystal is probably unstable at 0 K in this method.", "With the imaginary modes simply left out, phono3py gives 0.81 W/(m K) at 300 K, as a mean over directions, with principal values from 0.61 to 0.91. That is by relaxation times and tunnelling, and without four-phonon scattering. It may be far off, and counts as no value. In our test in DFT, five real crystals with modes of up to 110i cm⁻¹ came out at 0.3 to 1.9 times their measured conductivities.", "The forces are those of the antiferromagnetic state that was calculated, at 0 K. Its spins then have less symmetry than the crystal, so the fit averages the force constants over their domains, and misses the harmonic forces by 3.8%. Heat that the spins carry is left out, and so is their scattering of phonons. That scattering would lower the lattice's part, above all where the spins are disordered. In our test at 300 K, MnF₂, MnO and MnTe, and NiO and Fe₂O₃ with a U, came out at 0.7 to 1.4 times their measured conductivities, but Cr₂O₃ at 3.4 times.", "Its harmonic spectrum, by frozen waves, isn't settled, since shifts of the atoms by about 0.003 Å changed the energy or the moments by more than harmonic forces allow. So its stability isn't known, and the same may have spoilt the numbers here.", "The remaining notes are on the crystal's structure and ground state.", "The magnetic order is undecided, since the lowest states are too close to rank with confidence.", "The gap depends on the order: in r²SCAN and on the same k-points, another state, with a net moment of 2.0 μB per formula unit, has a gap that is 0.27 eV narrower.", "In its magnetic order, a distortion strains the crystal by up to 0.2%, which is averaged out in the structure that is given."]}, "run_times": {"this_property": ["Drawing of randomly displaced supercells: 1 s on 4 vCPUs (Intel Xeon).", "r²SCAN single point, 44 runs (spin-polarised): from 48 s (72 atoms, 6 k-points) to 5.0 min (120 atoms, 8 k-points) on 16 vCPUs, summing to 1.7 h.", "PBEsol+U single point, 4 runs (24 atoms, spin-polarised): from 32 s (15 k-points, light settings) to 2.3 min (20 k-points) on 4 vCPUs (AMD EPYC), summing to 4.7 min.", "PBEsol+U single point (24 atoms, 100 k-points, spin-polarised): 55 s on 16 vCPUs (AMD EPYC).", "PBEsol+U search for the lowest filling of the orbitals, 2 runs (24 atoms, 9 k-points, spin-polarised, light settings): 25 s to 2.5 min each on 4 vCPUs (AMD EPYC).", "PBEsol+U relaxation (24 atoms, 20 k-points, spin-polarised, 6 steps): 93 s on 16 vCPUs (AMD EPYC).", "PBEsol+U single point with band energies, 2 runs (24 atoms, 100 k-points, spin-polarised): 59 s (bands at 17 k-points) and 79 s (bands at 48 k-points) on 16 vCPUs (AMD EPYC).", "PBEsol+U DFPT permittivity and Born charges with their ground state (24 atoms, 48 k-points, 192-point k-mesh for the field's response in a reduced basis, spin-polarised): 14 min on 16 vCPUs (AMD EPYC).", "phono3py, harmonic phonons, after a fit of force constants to given forces (12 atoms, 726 q-points): 39 s on 16 vCPUs (AMD EPYC).", "phono3py, phonon Boltzmann transport by relaxation times with three-phonon scattering, after a fit of force constants to given forces (12 atoms, 726 q-points): 2.4 min on 16 vCPUs (AMD EPYC).", "Together these used 33 vCPU-hours."]}}